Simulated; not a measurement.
{"formula": "PdSn(BO3)2", "space_group": "P-1", "property": "relaxed structure and formation energy", "method": {"name": "r²SCAN", "program": "dft", "known_error": "On oxides and halides in our tests, it missed measured formation enthalpies by 0.07 eV per atom and volumes by 1% on average. Its competing phases and elements may have used any of our builds. Put on one zero, their energies agreed within 0.13 meV per atom in nine of ten, but about one magnetic run in fifty ended in another state."}, "notes": ["A learned potential took the relaxation's first steps, and DFT finished it. No distortion of lower symmetry was looked for, except any that an order of spins or orbitals brings, so the crystal may be unstable against one.", "The values with spin–orbit coupling rest on a further run, with no atom moved. All the others leave it out.", "The hull is built from a list of measured and predicted phases of these elements, in the same method. Most of those were relaxed by a learned potential and then loosely by DFT, which in a few left the potential's cell as it was.", "In our tests the cohesive energies of 22 transition metals missed by 0.4 eV per atom on average, and a compound carries its elements' errors in proportion.", "A label such as O1 counts that element's sites, in the structure's order.", "Our list of phases has no other structure of this formula, so none was compared.", "In our tests on compounds of Rh, Ir, Pd, Pt or Au with oxygen or a halogen, the gap in r²SCAN was typically 30 to 50% narrower than HSE06's, which may itself be too wide."], "structure": {"cell": {"a": 4.723, "b": 4.782, "c": 5.529, "alpha": 87.88, "beta": 69.9, "gamma": 64.75}, "sites": [["Pd", "1a", 0, 0, 0], ["Sn", "1g", 0, 0.5, 0.5], ["B", "2i", 0.4534, 0.8046, 0.2671], ["O", "2i", 0.2033, 0.0855, 0.2459], ["O", "2i", 0.2438, 0.2128, 0.736], ["O", "2i", 0.4099, 0.5434, 0.2913]], "relaxed_in": "r²SCAN", "before_relaxation": {"source": "a calculated one from the Alexandria database", "space_group": "P-1", "cell": {"a": 4.765, "b": 4.841, "c": 5.617, "alpha": 87.69, "beta": 70.25, "gamma": 65.18}, "sites": [["Pd", "1a", 0, 0, 0], ["Sn", "1g", 0, 0.5, 0.5], ["B", "2i", 0.4502, 0.8083, 0.2684], ["O", "2i", 0.2031, 0.0861, 0.246], ["O", "2i", 0.2471, 0.2091, 0.7357], ["O", "2i", 0.4081, 0.5472, 0.2935]]}}, "values": {"formation_energy_eV_per_atom": -1.871, "energy_above_hull_meV_per_atom": 86, "cohesive_energy_eV_per_atom": 5.55, "band_gap_eV": 1.37, "gap_is_direct": false, "least_direct_gap_eV": 1.42, "density_g_per_cm3": 5.41, "volume_Å3_per_atom": 10.52, "magnetic_order": "none", "formation_energy_with_spin_orbit_eV_per_atom": -1.869, "band_gap_with_spin_orbit_eV": 1.36, "least_direct_gap_with_spin_orbit_eV": 1.4, "dimensions_of_bonding": 3, "is_polar": false, "nearest_neighbours_Å": {"B–O": 1.34, "Sn–O": 1.98, "Pd–O": 2.05}, "neighbours": {"Pd": "6 O (2 at 2.05, 2 at 2.06 and 2 at 2.86 Å) [PdO₄ square, angles 87 to 93°; 2 more O at 3.06 Å]", "Sn": "6 O (2 at 1.98, 2 at 2.11 and 2 at 2.12 Å) [SnO₆ octahedron, angles 86 to 94°]", "B": "3 O (1 at 1.34 and 2 at 1.39 Å)", "O1": "1 B at 1.39 Å, 1 Pd at 2.05 Å and 1 Sn at 2.12 Å", "O2": "1 B at 1.39 Å, 1 Pd at 2.06 Å and 1 Sn at 2.11 Å", "O3": "1 B at 1.34 Å, 1 Sn at 1.98 Å (B–O–Sn 128°) and 1 Pd at 2.86 Å"}, "shortest_distances_of_other_pairs_Å": {"Pd–B": 2.83, "Pd–Sn": 3.59}, "lowest_mixture_of_other_formulas": [{"formula": "PdB2O4", "space_group": "I-42d", "share_of_atoms": 0.7, "formation_energy_eV_per_atom": -1.994, "structure_is_from": "the Materials Project"}, {"formula": "SnO2", "space_group": "P4_2/mnm", "share_of_atoms": 0.3, "formation_energy_eV_per_atom": -1.869, "structure_is_from": "the Materials Project"}], "energy_above_that_mixture_meV_per_atom": 86}, "notes_on_the_results": {"notes": ["Through its 6 O, Pd shares corners with 6 Sn and 6 B. Through its 6 O, Sn shares corners with 6 Pd and 6 B. Through its 3 O, B shares corners with 3 Pd and 3 Sn.", "The formation energy is relative to fcc Pd (ferromagnetic in r²SCAN, unlike the real metal; the moments lower that metal by about 10 meV per Pd atom), grey Sn, α-rhombohedral B and O₂ molecules.", "No moments survive from a start with parallel spins.", "The band gap is indirect, from the zone-boundary point k = (0, 0.5, 0) to a point near k = (0.23, 0.35, 0.53). The least direct gap lies at a point near k = (0.18, 0.4, −0.46). Here k is in the reciprocal axes of the conventional cell."]}, "run_times": {"relaxation_and_ground_state": ["The learned potential PET-MAD, first guess at the structure, which DFT may not use (10 atoms): 15 s on 4 vCPUs (AMD EPYC).", "r²SCAN single point, 2 runs (10 atoms): 7 s (60 k-points) and 17 s (100 k-points, spin-polarised) on 4 vCPUs (AMD EPYC).", "r²SCAN single point (10 atoms, 384 k-points): 10 s on 16 vCPUs (AMD EPYC).", "r²SCAN relaxation (10 atoms, 100 k-points, 7 steps): 8 s on 16 vCPUs (AMD EPYC).", "r²SCAN single point with band energies (10 atoms, 100 k-points, bands at 302 k-points): 8 s on 16 vCPUs (AMD EPYC).", "r²SCAN single point with band energies, 2 runs (10 atoms, 100 k-points): 9 s (bands at 31 k-points) and 10 s (bands at 15 k-points) on 4 vCPUs (AMD EPYC).", "r²SCAN+SOC single point with band energies (10 atoms, 60 k-points, bands at 15 k-points): 7 s on 16 vCPUs (AMD EPYC).", "Together these used 13 vCPU-minutes."]}}